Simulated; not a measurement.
{"formula": "SrPtZn2Ga", "space_group": "Imm2", "property": "electric field gradients and quadrupole couplings", "method": {"name": "r²SCAN", "program": "dft", "known_error": "These runs use's own PAW data, which differ from the ground state's."}, "notes": ["The gradients are for atoms at rest. Vzz is the tensor's principal value of largest size. A coupling is the size of eQVzz/h, for the isotope's tabulated quadrupole moment Q (Stone, IAEA, INDC(NDS)-0833, 2021). A site's number counts its element's sites in the structure's order.", "Spin–orbit coupling is left out, which can move the gradients at and beside Pt. In our tests it moved some heavy elements' by next to nothing, and Bi's in Bi₂Se₃ by over half.", "We haven't compared a gradient at Pt with measurement, so the known error doesn't cover it."], "caution": "Some of these results are doubtful; see the notes after them.", "structure": {"cell": {"a": 4.392, "b": 4.406, "c": 10.292}, "sites": [["Sr", "2a", 0, 0, 0], ["Pt", "2b", 0, 0.5, 0.2466], ["Zn", "2a", 0, 0, 0.3731], ["Zn", "2b", 0, 0.5, 0.751], ["Ga", "2a", 0, 0, 0.6274]], "relaxed_in": "r²SCAN", "starting_structure": "a calculated one from the Alexandria database"}, "values": {"sites": {"Sr": {"Vzz_1e21_V_per_m2": -2.29, "asymmetry": 0.33, "isotope": "87Sr", "quadrupole_coupling_size_MHz": 16.9, "highest_NQR_line_MHz": 2.79}, "Pt": {"Vzz_1e21_V_per_m2": 12.6, "asymmetry": 0.17, "Vzz_axis": "along c"}, "Zn1": {"Vzz_1e21_V_per_m2": -1.51, "asymmetry": 0.9, "isotope": "67Zn", "quadrupole_coupling_size_MHz": 4.44, "highest_NQR_line_MHz": 1.19}, "Zn2": {"Vzz_1e21_V_per_m2": null}, "Ga": {"Vzz_1e21_V_per_m2": -2.49, "asymmetry": 0.55, "isotope": "69Ga", "quadrupole_coupling_size_MHz": 10.3, "highest_NQR_line_MHz": 5.4}}}, "ground_state": {"method": "r²SCAN", "program": "dft", "energy_above_hull_meV_per_atom": 78, "magnetic_order": "none"}, "notes_on_the_results": {"notes": ["In 10²¹ V/m², Vzz comes out as +0.48 (asymmetry 0.59) at Zn2. That isn't given as a value, since it changes much with the k-points.", "By Löwdin's projections in the DFT code, Pt's d orbitals hold 9.21 electrons, and dxy + dx²−y² − (dxz + dyz)/2 − dz² is −0.04, with z along the axis of Vzz. These counts move charge from anions to cations, so they compare only between sites with like neighbours, and to about 0.03 electron. A positive imbalance makes Vzz more positive, but uneven p orbitals, which aren't counted, often outweigh it.", "The gradient at Pt is what is left of large parts that cancel.", "At Sr, Zn1 and Ga, a coarser mesh of k-points may change the gradient by up to a quarter, or by 0.04 × 10²¹ V/m² where it is small.", "Where the asymmetry is near 1, Vzz's sign and axis say little."]}, "run_times": {"this_property": ["r²SCAN single point with electric field gradients (5 atoms, 3,840 k-points): 95 s on 4 vCPUs (Intel Xeon).", "r²SCAN single point with electric field gradients on a coarser k-mesh as a check (5 atoms, 2,000 k-points): 67 s on 4 vCPUs (Intel Xeon).", "r²SCAN single point (5 atoms, 864 k-points): 35 s on 4 vCPUs (AMD EPYC).", "Together these used 13 vCPU-minutes."]}}